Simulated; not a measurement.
{"formula": "Na2PdF5", "space_group": "C2/m", "property": "a calculation that gave no result", "of": {"calculation": "a fit to the energies of spin orders", "settings": {"transition": "Néel"}}, "method": {"name": "a fit to the energies of spin orders, for the crystal as relaxed in r²SCAN", "program": "The DFT code for the ground state"}, "notes": ["The remaining notes are on the crystal's structure and ground state.", "r²SCAN can choose the wrong magnetic order, or give one to a crystal that really has none."], "caution": "The crystal's structure or ground state is in some doubt; see the notes after the results.", "structure": {"cell": {"a": 10.197, "b": 4.356, "c": 6.585, "beta": 126.15}, "sites": [["Na", "4i", 0.204, 0, 0.751], ["Pd", "2a", 0, 0, 0], ["F", "2b", 0, 0.5, 0], ["F", "4i", 0.0497, 0, 0.334], ["F", "4i", 0.2312, 0, 0.1383]], "relaxed_in": "r²SCAN", "starting_structure": "a calculated one from the Alexandria database"}, "ground_state": {"method": "r²SCAN", "program": "dft", "energy_above_hull_meV_per_atom": 10, "magnetic_order": "antiferromagnetic"}, "notes_on_the_results": {"notes": ["The calculation in r²SCAN gave no ordering temperature. The couplings were to be fitted to the energies of collinear orders. 20 runs were made, in cells of up to 32 atoms, of which 16 are left out, for moments that changed their sizes or directions. The k-meshes have 24 to 48 points. That leaves too few to fix the couplings, so there are no values. Spins that turn over or change size with their order don't follow a Heisenberg model.", "The remaining notes are on the crystal's structure and ground state.", "Without a U, the gap in r²SCAN of a compound with moments on an open d shell can be several times too narrow."]}, "run_times": {"this_calculation": ["r²SCAN single point, 24 runs (spin-polarised): from 4 s (16 atoms, 48 k-points) to 27 s (32 atoms, 24 k-points) on 16 vCPUs, summing to 5.0 min.", "r²SCAN single point, 12 runs (16 atoms, 48 k-points, spin-polarised): 12 to 27 s each on 4 vCPUs (Intel Xeon), summing to 3.4 min.", "Together these used 93 vCPU-minutes."]}}